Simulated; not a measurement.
{"formula": "TaIrAu", "space_group": "Imm2", "property": "Mössbauer parameters", "of": {"nucleus": "193Ir"}, "method": {"name": "r²SCAN", "program": "dft", "known_error": "These runs use's own PAW data, which differ from the ground state's."}, "notes": ["Spin–orbit coupling is left out, which can move the gradients at and beside Ta, Ir and Au. In our tests it moved some heavy elements' by next to nothing, and Bi's in Bi₂Se₃ by over half."], "values": {"sites": {"Ir": {"isomer_shift_mm_per_s": 0.2, "quadrupole_splitting_mm_per_s": -1.93, "Vzz_1e21_V_per_m2": -11.7, "asymmetry": 0.63, "Vzz_axis": "along c (along its bonds to Au and Ta)"}}}, "structure": {"cell": {"a": 2.951, "b": 3.821, "c": 8.625}, "sites": [["Ta", "2a", 0, 0, 0], ["Ir", "2a", 0, 0, 0.3494], ["Au", "2a", 0, 0, 0.6745]], "relaxed_in": "r²SCAN", "starting_structure": "a calculated one from the Alexandria database"}, "ground_state": {"method": "r²SCAN", "program": "dft", "energy_above_hull_meV_per_atom": 64, "magnetic_order": "none"}, "notes_on_the_results": {"notes": ["The parameters are for atoms at rest. Velocities are for the γ ray of 73 keV. The splitting has the sign of eQVzz, for the ground level's tabulated quadrupole moment Q of +751 mb (Stone, IAEA, INDC(NDS)-0833, 2021).", "By Löwdin's projections in the DFT code, Ir's d orbitals hold 8.03 electrons, and dxy + dx²−y² − (dxz + dyz)/2 − dz² is −0.11, with z along the axis of Vzz. These counts move charge from anions to cations, so they compare only between sites with like neighbours, and to about 0.03 electron. A positive imbalance makes Vzz more positive, but uneven p orbitals, which aren't counted, often outweigh it.", "The isomer shift is against Ir metal, from the density at the nucleus by a straight line that is fitted to the measured shifts of 7 sites. So few sites make the known error itself unsure, and five of them are complex ions, which we calculated in salts of our own choice."]}, "run_times": {"this_property": ["r²SCAN single point with electric field gradients (3 atoms, 24,000 k-points): 2.1 min on 16 vCPUs (Intel Xeon).", "r²SCAN single point with electric field gradients on a coarser k-mesh as a check (3 atoms, 8,232 k-points): 71 s on 4 vCPUs (Intel Xeon).", "r²SCAN single point (3 atoms, 4,608 k-points): 34 s on 4 vCPUs (AMD EPYC).", "Together these used 41 vCPU-minutes."]}}